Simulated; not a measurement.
{"formula": "Sr2LaIn3", "space_group": "Cmmm", "property": "relaxed structure and formation energy", "method": {"name": "r²SCAN", "program": "dft", "known_error": "On alloys and other crystals with few anions or none in our tests, it missed measured formation enthalpies by 0.05 eV per atom and volumes by 1.5% on average. Its competing phases and elements may have used any of our builds. Put on one zero, their energies agreed within 0.13 meV per atom in nine of ten, but about one magnetic run in fifty ended in another state."}, "notes": ["A learned potential took the relaxation's first steps, and DFT finished it. No distortion of lower symmetry was looked for, except any that an order of spins or orbitals brings, so the crystal may be unstable against one.", "The hull is built from a list of measured and predicted phases of these elements, in the same method. Most of those were relaxed by a learned potential and then loosely by DFT, which in a few left the potential's cell as it was.", "The states at the Fermi level are averaged over about 0.1 eV.", "A label such as Sr1 counts that element's sites, in the structure's order.", "The formation energy is relative to fcc Sr (ferromagnetic in r²SCAN, unlike the real metal; the moments lower that metal by about 8 meV per Sr atom), double hcp La and tetragonal In.", "Our list of phases has no other structure of this formula, so none was compared."], "values": {"formation_energy_eV_per_atom": -0.57, "energy_above_hull_meV_per_atom": 26, "cohesive_energy_eV_per_atom": 3.02, "band_gap_eV": 0.0, "states_at_fermi_level_per_eV_per_atom": 0.48, "unenhanced_sommerfeld_coefficient_mJ_per_K2_per_mol_of_atoms": 1.13, "density_g_per_cm3": 5.61, "volume_Å3_per_atom": 32.52, "magnetic_order": "none", "dimensions_of_bonding": 3, "is_polar": false, "nearest_neighbours_Å": {"La–In": 3.4, "Sr–In": 3.47}, "neighbours": {"Sr1": "8 In (4 at 3.47 and 4 at 3.59 Å) and 6 Sr at 4.02 Å", "Sr2": "8 In (4 at 3.49 and 4 at 3.50 Å), 4 La at 3.94 Å and 2 Sr at 4.02 Å", "Sr3": "8 In (4 at 3.48 and 4 at 3.53 Å), 4 Sr at 4.02 Å and 2 La at 4.03 Å", "La": "8 In (2 at 3.40, 4 at 3.44 and 2 at 3.47 Å) and 4 Sr (2 at 3.94 and 2 at 4.03 Å)", "In1": "2 La at 3.40 Å and 6 Sr (2 at 3.47, 2 at 3.48 and 2 at 3.49 Å)", "In2": "3 La (2 at 3.44 and 1 at 3.47 Å) and 5 Sr at 3.48 to 3.59 Å"}, "shortest_distances_of_other_pairs_Å": {"In–In": 3.85}, "lowest_mixture_of_other_formulas": [{"formula": "SrIn", "space_group": "Fdd2", "share_of_atoms": 0.667, "formation_energy_eV_per_atom": -0.564, "structure_is_from": "the Materials Project"}, {"formula": "LaIn", "space_group": "I4/mmm", "share_of_atoms": 0.333, "formation_energy_eV_per_atom": -0.66, "structure_is_from": "our own calculations"}], "energy_above_that_mixture_meV_per_atom": 26}, "structure": {"cell": {"a": 5.678, "b": 17.08, "c": 8.047}, "sites": [["Sr", "2a", 0, 0, 0], ["Sr", "2d", 0, 0, 0.5], ["Sr", "4i", 0, 0.3333, 0], ["La", "4j", 0, 0.3397, 0.5], ["In", "4l", 0, 0.5, 0.2485], ["In", "8n", 0, 0.1708, 0.2606]], "relaxed_in": "r²SCAN", "before_relaxation": {"source": "a calculated one from the Alexandria database", "space_group": "Cmmm", "cell": {"a": 5.681, "b": 17.083, "c": 8.094}, "sites": [["Sr", "2a", 0, 0, 0], ["Sr", "2d", 0, 0, 0.5], ["Sr", "4i", 0, 0.3336, 0], ["La", "4j", 0, 0.3387, 0.5], ["In", "4l", 0, 0.5, 0.2508], ["In", "8n", 0, 0.1706, 0.2599]]}}, "notes_on_the_results": {"notes": ["The relaxed crystal is itself among the listed phases, one from Alexandria.", "No lower state came from starting with parallel or opposed spins."]}, "run_times": {"relaxation_and_ground_state": ["The learned potential PET-MAD, first guess at the structure, which DFT may not use (12 atoms): 12 s on 4 vCPUs (Intel Xeon).", "r²SCAN single point, 4 runs (12 atoms): from 16 s (120 k-points, light settings) to 23 s (24 k-points, spin-polarised) on 4 vCPUs (AMD EPYC), summing to 75 s.", "r²SCAN single point, 8 runs: from 8 s (12 atoms, 120 k-points, spin-polarised, light settings) to 31 s (24 atoms, 72 k-points, spin-polarised, light settings) on 16 vCPUs (AMD EPYC), summing to 2.2 min.", "r²SCAN relaxation, 2 runs (12 atoms): 16 s (120 k-points, 5 steps) and 17 s (216 k-points, 4 steps) on 16 vCPUs (AMD EPYC).", "r²SCAN single point with band energies (12 atoms, 144 k-points, bands at 118 k-points): 18 s on 16 vCPUs (AMD EPYC).", "Together these used 55 vCPU-minutes."]}}